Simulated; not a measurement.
{"molecule": "MgCp(NCO)", "what": "The cross section and rate for the ionisation of (cyclopentadienyl)(isocyanato)magnesium by electrons, with its polarisability, in the gas", "formula": "C6H5MgNO", "ligands": {"Cp": "cyclopentadienyl", "NCO": "isocyanato"}, "about": "Each species is calculated as one molecule in vacuum, in its lowest form found. Molecules are chosen to fill series, and some have never been made.", "series": ["The ions of Mg(NCO)X, in the gas", "The ions of MgCpX, in the gas", "The ions of MgCp₂₋ₙ(NCO)ₙ, in the gas"], "method": {"structure": "The lowest form found of the neutral, a singlet, from starts that the learned potential OrbMol-v2 proposed. It was relaxed in ωB97X-D3(BJ), in PySCF.", "cross_section": "The binary-encounter-Bethe (BEB) model of Kim and Rudd (Phys. Rev. A 50, 3954), a formula with no fitted constant, on the binding and kinetic energies of Hartree–Fock orbitals from PySCF 2.15.1. Those are in def2-TZVP. The level with the largest share (99%) of the orbital that ωB97X-D3(BJ)'s ion lacks is moved to ωB97M-V's vertical ionisation energy, as is any that lies above that, and the others keep Hartree–Fock's energies, which are often too deep. The rates depend strongly on those levels, so they're rougher than the peak. It's the total over all the ions that a collision gives, but leaves out excitation followed by autoionisation. Orbitals of like energies are listed together. Atoms beyond Ne have that basis uncontracted, and SBKJC core potentials, after Huo and Kim (Chem. Phys. Lett. 319, 576). Ionisation from those cores is left out.", "on_G₀W₀'s_levels": "The same sum, on ωB97X-D3(BJ)'s orbitals in that basis, with their binding energies from PySCF's G₀W₀ (density-fitted, by analytic continuation), and with no level moved. Each estimates a band of the photoelectron spectrum, without spin–orbit coupling, though beyond about 20 eV a real band often breaks up into satellites. Levels that DFT puts deeper than 40 eV only keep DFT's energies, and are marked so. A level's make-up is Löwdin's, in the free atoms' orbitals.", "dipole_and_polarisability": "ωB97M-V without its VV10 term, in PySCF, with all electrons in x2c-TZVPPall and diffuse functions. The polarisability is the electronic part alone, from the dipole in small static fields."}, "checks_against_measurements": ["On 13 measured peak cross sections of main-group molecules (etchants, CO2 and halides of Si, Ga, Ge and Sn), BEB on Hartree–Fock's levels is off by a mean of 1.54 Å² (20.6%), and it misses the limits that were set beforehand (20% in values, 50% in their differences, and 85% of those with the right sign). Its mean signed error is -9.8%, and its largest is 3.71 Å². Its differences between related molecules are 38% off, and 10 of the 11 that are clearly not zero have the right sign. On those 13, BEB on G₀W₀'s levels is off by 22.7%, and misses the limits too. On 7 more (alcohols, oxides of nitrogen and C2H2), which are too few to judge, the two are off by 12.5% and 20.6%, or 16.1% and 19.5% with a rough value for SiMe4.", "The rates, and the cross sections away from the peak, aren't checked.", "On 240 measured photoelectron bands up to 20 eV, of 50 small closed-shell molecules with no metal (matched in order), G₀W₀ is off by a mean of 0.24 eV (1.6%) and at most 1.0 eV, which passes the limit of 3% that was set beforehand. On 58 measured first bands of closed shells, many with heavy atoms, G₀W₀ is off by a mean of 0.15 eV (1.3%) and at most 0.5 eV, which passes the limit of 3% that was set beforehand. Radicals' aren't checked.", "On 16 measured polarisabilities (of hydrides, halides, three metallocenes and OsO4), ωB97M-V is off by a mean of 0.31 Å³ (3.6%), which passes the limit of 6% that was set beforehand, as do its trends. It had no case like this one, so this counts as unchecked."], "vertical_ionisation_energy_eV": {"ωB97M-V": 9.34, "PBE0-D3(BJ)": 9.06, "r²SCAN-D4": 8.81, "B2GP-PLYP-D3(BJ)": 9.37, "CCSD(T)": 9.38}, "Hartree–Fock_orbitals_[binding_eV,kinetic_eV,electrons]": [[9.4, 27.9, 4, "moved to the ionisation energy"], [11.0, 48.2, 4], [14.8, 36.6, 4], [15.3, 24.4, 2], [15.5, 34.1, 4], [16.3, 46.1, 4], [17.2, 51.2, 2], [19.0, 66.6, 2], [19.7, 25.8, 2], [20.6, 35.6, 4], [26.7, 41.0, 4], [32.3, 58.7, 2], [32.5, 38.3, 2], [38.3, 74.4, 2], [306.6, 435.9, 12], [422.5, 601.8, 2], [559.4, 794.4, 2]], "BEB_cross_section_Å²": {"10 eV": 0.221, "12 eV": 1.08, "15 eV": 2.5, "20 eV": 5.69, "30 eV": 10.9, "50 eV": 15.4, "70 eV": 16.5, "100 eV": 16.2, "200 eV": 13.0, "500 eV": 7.75, "1000 eV": 4.72}, "its_peak": {"eV": 78, "Å²": 16.5}, "BEB_rate_coefficient_for_Maxwellian_electrons_m³_per_s": {"kT = 2 eV": {"value": 5e-16, "with_the_methods'_highest_and_lowest_ionisation_energies": [4.9e-16, 6.7e-16]}, "kT = 3 eV": {"value": 3.7e-15, "with_the_methods'_highest_and_lowest_ionisation_energies": [3.6e-15, 4.4e-15]}, "kT = 5 eV": {"value": 2.2e-14, "with_the_methods'_highest_and_lowest_ionisation_energies": [2.2e-14, 2.5e-14]}, "kT = 10 eV": {"value": 1.1e-13, "with_the_methods'_highest_and_lowest_ionisation_energies": [1.1e-13, 1.2e-13]}}, "on_G₀W₀'s_levels": {"G₀W₀_levels_[binding_eV,kinetic_eV,electrons,make-up]": [[9.4, 32.2, 4, "89% C 2p"], [10.3, 49.0, 4, "52% N 2p, 36% O 2p"], [13.6, 37.1, 4, "78% C 2p"], [14.1, 31.8, 2, "72% C 2p"], [14.3, 35.0, 4, "70% C 2p, 27% H 1s"], [14.8, 45.4, 4, "41% O 2p, 38% C 2p"], [15.3, 48.8, 2, "32% N 2p, 26% O 2p"], [16.7, 64.3, 2, "40% O 2p, 20% N 2p"], [18.0, 26.2, 2, "57% C 2p, 30% H 1s"], [18.5, 36.4, 4, "48% C 2p, 25% C 2s"], [23.0, 41.7, 4, "56% C 2s, 30% C 2p"], [27.5, 37.9, 2, "64% C 2s, 25% C 2p"], [27.5, 61.3, 2, "45% N 2s, 28% C 2p"], [32.5, 75.5, 2, "56% O 2s"], [280.5, 435.4, 12, "99% C 1s", "DFT's"], [391.2, 601.3, 2, "100% N 1s", "DFT's"], [522.9, 793.8, 2, "100% O 1s", "DFT's"]], "BEB_cross_section_Å²": {"10 eV": 0.165, "12 eV": 1.11, "15 eV": 2.8, "20 eV": 6.7, "30 eV": 12.5, "50 eV": 17.4, "70 eV": 18.5, "100 eV": 18.1, "200 eV": 14.5, "500 eV": 8.54, "1000 eV": 5.19}, "its_peak": {"eV": 76, "Å²": 18.5}, "BEB_rate_coefficient_for_Maxwellian_electrons_m³_per_s": {"kT = 2 eV": 5.3e-16, "kT = 3 eV": 4e-15, "kT = 5 eV": 2.5e-14, "kT = 10 eV": 1.3e-13}, "agreement": "Its first level, at 9.44 eV, is 1% above ωB97M-V's vertical ionisation energy. Its peak is 12% above that on Hartree–Fock's levels, and its rate at kT = 3 eV is 10% above theirs."}, "in_ωB97M-V": {"dipole_moment_D": 4.71, "mean_polarisability_Å³": 13.7}, "atoms_in_ωB97X-D3(BJ)_Å": "Mg 0.000 0.000 0.000; C -0.292 1.024 -2.028; C 0.194 1.995 -1.107; C 1.494 1.594 -0.688; C 1.812 0.374 -1.350; C 0.708 0.022 -2.178; H -1.250 1.056 -2.548; H -0.328 2.903 -0.799; H 2.144 2.140 -0.003; H 2.748 -0.179 -1.261; H 0.651 -0.848 -2.834; O -1.753 -2.175 3.216; C -1.262 -1.575 2.325; N -0.765 -0.968 1.424", "run_times": ["ωB97X-D3(BJ) relaxations of a neutral species, with its vibrations, and its single points in four functionals and with spin–orbit coupling, and its ions at that structure, its Hartree–Fock orbitals and its dipole in small fields, in PySCF (14 atoms): 515 s on 8 vCPUs (Intel Xeon).", "ωB97X-D3(BJ) single points of a neutral and its cation, with the neutral's Hartree–Fock orbitals and G0W0 levels, in PySCF (14 atoms): 122 s on 8 vCPUs (Intel Xeon)."]}